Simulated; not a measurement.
{"formula": "BaScPuO6", "space_group": "P-31c", "property": "magnetic ground state among collinear orders", "method": {"name": "r²SCAN+U (U = 1 eV on Pu)", "program": "dft", "known_error": "Our tests don't give its error for the magnetic order of a compound of Np or Pu, and it can choose the wrong order, or give one to a crystal that really has none."}, "notes": ["The moments are spins alone, and a site's is that within a sphere whose radius is about 0.4 of its atom's shortest bond.", "The values with spin–orbit coupling rest on a further run, with no atom moved and the spins started along c. All the others leave it out. A small change in an actinide's spin doesn't show that the coupling matters little.", "The moments on plutonium are the spins alone, without the orbital moment, which opposes the spin and is usually as large or larger. The real moments on plutonium, and their order, may be quite different, or they may vanish.", "With spin–orbit coupling a gap in r²SCAN+U is usually too narrow, so it needn't be nearer the real one than the gap without."], "caution": "Some of these results are doubtful; see the notes after them.", "values": {"magnetic_order": "ferromagnetic", "kind_of_order_is_decided_in_this_method": false, "net_moment_μB_per_formula_unit": 1.0, "magnetisation_T": 0.078, "site_moments_μB": {"Pu": 1.24, "O": -0.08}, "with_spin_orbit": {"sizes_of_spin_moments_μB": {"Pu": 1.13}, "net_spin_moment_μB_per_formula_unit": 0.96}, "without_it_on_the_same_k_points": {"sizes_of_spin_moments_μB": {"Pu": 1.24}, "net_spin_moment_μB_per_formula_unit": 1.0}, "list_of_orders": [{"order": "spins opposed in 2/3 of the Pu–Pu pairs at 5.54 Å and 1/3 at 6.48 Å", "energy_meV_per_magnetic_atom": -0.1}, {"order": "spins opposed in none of the Pu–Pu pairs at 5.54 Å and all at 6.48 Å", "energy_meV_per_magnetic_atom": 0.0}, {"order": "spins opposed in none of the Pu–Pu pairs at 5.54 Å and half at 6.48 Å", "energy_meV_per_magnetic_atom": 0.0}, {"order": "spins opposed in 2/3 of the Pu–Pu pairs at 5.54 Å and half at 6.48 Å", "energy_meV_per_magnetic_atom": 0.0}, {"order": "parallel spins", "energy_meV_per_magnetic_atom": 0}]}, "structure": {"cell": {"a": 5.538, "c": 11.261}, "sites": [["Ba", "2b", 0, 0, 0], ["Sc", "2c", "1/3", "2/3", 0.25], ["Pu", "2d", "2/3", "1/3", 0.25], ["O", "12i", 0.015, 0.3843, 0.6526]], "relaxed_in": "r²SCAN+U (U = 1 eV on Pu)", "starting_structure": "a calculated one from the Alexandria database"}, "ground_state": {"method": "r²SCAN+U", "program": "dft", "energy_above_hull_meV_per_atom": 76}, "notes_on_the_results": {"notes": ["By their coarse meshes of k-points, the list's energies can be several meV off.", "The lowest orders that were compared lie within 1 meV per magnetic atom of each other, so in this method the crystal would order only below about 10 K, if at all, unless other pairs of spins couple more strongly.", "The magnetic order is undecided, since the lowest states are too close to rank with confidence. One of them has opposed spins and no net moment, and the values are for another.", "This is the lowest state found from seven collinear starts. The list's distances and energies, per Pu, are from rougher runs with fewer k-points, on the structure relaxed from parallel spins. The differences below zero are too small for those runs to tell, and the lowest had no final run. The gap depends on the order: in r²SCAN+U and on the same k-points, another state, with opposed spins and no net moment, has a gap that is 0.06 eV wider. The list leaves out further states, from 0.0 up.", "The electrons with a U may settle in several states, and this is the lowest that a search found in this cell."]}}